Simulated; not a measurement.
{"material": "amorphous SiO₂/largely crystalline HfO₂ with an oxide layer of 75% Ac and 25% Gd", "family": "dipole layers between amorphous silica and largely crystalline hafnia", "design": {"dopant": "Gd", "codopant": "Ac", "share": 75}, "added_cations_1e14_per_cm2": {"Ac": 5.44, "Gd": 1.81}, "method": "Learned potentials made this structure. NEP89 quenched the two films, and PET-MAD relaxed them, and then, with every mass set to 25 u, melted the middle of the stack at 5000 K, held it at 3200 K for 4.5 ps, cooled it to 1400 K in 9 ps and then to 100 K, and relaxed it. r²SCAN in VASP at 420 eV (PAW, Γ point, dipole correction) then relaxed it for up to 12 steps, towards 0.12 eV/Å. Atoms tagged 0 stayed where the potentials put them, and those tagged 2 moved as one body. A threshold shift is the vacuum step of a blank, which is the same stack with a layer of HfO₂, less this stack's. The learned potential is poor for open 4f shells, so it melted Y in place of Gd, and only the DFT relaxation tells the two apart. There Gd is trivalent, with its 4f electrons held in the core, so their levels are left out of the gap. Our DFT code has no PAW file of Eu, Gd or Yb with 4f in the core, so VASP calculated these cells. The undoped ones are our DFT code's.", "check_against_measurements": "This method missed its check: for six elements, differences between mean shifts were 0.32 V off, where 0.25 was allowed and predicting no change gives 0.44. That supports a large change's direction, and not its size. The other quantities are unchecked. No measured shift was compared for Ac. Measured with Gd alone, in other stacks: about −0.35 V from a cap of unknown dose, though +0.11 V without the gate's silicon overlayer (Caraveo-Frescas et al., Applied Physics Letters, 2012).", "limits": "There is no silicon channel, gate metal or fixed charge, and the layer was put at the interface by hand. The potentials have no explicit long-range electrostatics. PET-MAD's energies favour large dipoles more than r²SCAN's do, so it probably exaggerates differences between layers. The slab's free faces can set its gap. The melt's height is fixed by an assumed volume for each oxide, which the added thickness mostly repeats.", "note": "This is one small glass. Its step scatters from glass to glass by 0.6 to 1.2 V, depending on the layer, so only the mean of many is a prediction. A state's shares are of its weight inside VASP's PAW spheres, and another division would give other shares.", "zero_of_the_shifts": "The blank only adds HfO₂ to HfO₂, which should shift nothing, yet its vacuum step lies 0.26 ± 0.05 V from that of the stack with no layer, for an unknown cause. So the zero of these shifts is unsure by about that much, and those from the blank were mostly more negative than the measured ones.", "threshold_shift_of_all_cells_V": {"mean": -0.62, "standard_error": 0.065, "cells": 128, "mean_from_the_stack_with_no_layer": -0.355}, "r2SCAN": {"vacuum_step_hafnia_less_silica_eV": -1.181, "slab_gap_eV": 4.068, "highest_filled_state_shares": {"Si": 0.01, "O": 0.96, "Hf": 0.01, "Gd": 0.0, "Ac": 0.02}, "lowest_empty_state_shares": {"Si": 0.0, "O": 0.16, "Hf": 0.78, "Gd": 0.02, "Ac": 0.04}, "threshold_shift_V": -0.445, "largest_force_left_eV_per_angstrom": 0.227, "dopants": {"Ac": {"effective_coordination_number": 5.58, "oxygen_bond_angstrom": 2.537, "share_of_its_oxygens_on_Si": 0.35, "share_of_its_oxygens_on_Hf": 0.58}, "Gd": {"effective_coordination_number": 4.78, "oxygen_bond_angstrom": 2.267, "share_of_its_oxygens_on_Si": 0.4, "share_of_its_oxygens_on_Hf": 0.6}}, "Si_O_Si_bridges": 44, "oxygens_on_one_Si": 8, "O_O_bonds": 0}, "structure_from_the_learned_potentials": {"cell_angstrom": [10.5, 10.5, 30.0], "elements": "Si Si O O Si O O Si O Si Si Si O O O O Si Si O O O O Si O O O O O Si O Si O O O O O Si O Si O Si O O O O O O O O O Si O Si Si Si Si O Si O O O O O Si Si O O O O O O Si O O O O O O Hf O O O O O Hf O O Hf O Hf O O Hf O O O Hf Hf O Hf Hf O O Hf O O O O Hf Hf O Hf Hf Hf O O O O Hf O O O O O O O Hf O Hf Hf O O Hf O O O O Hf Hf Hf O Hf O O O O Gd O O O O Ac Ac Ac O Ac Gd O Ac Ac O O O O", "tags": "10011110111001011101001010100101101010011100011111101000111000010011101011221221211222222111112112122221121222212121111222111111212221212121112211111111111111111111", "positions_angstrom": [[5.271, 4.013, 14.148], [10.06, 7.42, 6.437], [2.42, 7.739, 7.576], [3.66, 8.039, 9.879], [9.169, 10.254, 13.421], [0.651, 3.566, 9.525], [6.277, 5.368, 10.492], [6.4, 3.985, 6.984], [6.063, 0.17, 11.141], [2.439, 1.527, 12.146], [8.61, 2.035, 11.452], [7.18, 6.887, 6.131], [9.618, 8.591, 7.489], [1.628, 1.377, 13.514], [2.889, 2.609, 8.5], [0.705, 9.361, 9.912], [0.718, 3.622, 11.111], [7.545, 4.537, 9.854], [6.654, 5.325, 6.041], [10.06, 7.498, 11.174], [2.307, 5.9, 5.78], [6.117, 7.909, 5.4], [4.897, 4.984, 11.268], [0.992, 3.598, 6.974], [4.061, 4.204, 10.153], [8.722, 7.001, 5.572], [7.65, 3.246, 10.902], [6.251, 1.048, 8.548], [8.091, 9.01, 7.854], [5.073, 3.977, 12.516], [3.432, 8.661, 8.426], [1.986, 0.838, 10.754], [7.269, 0.525, 16.627], [0.709, 1.144, 8.421], [6.68, 4.787, 14.398], [4.889, 4.062, 7.553], [9.541, 6.032, 11.561], [2.571, 5.163, 8.254], [4.986, 8.916, 6.026], [1.993, 8.123, 11.917], [1.55, 0.119, 9.367], [10.45, 9.821, 12.458], [0.806, 8.001, 5.533], [0.138, 6.085, 7.198], [6.625, 2.439, 6.403], [5.667, 10.265, 13.927], [8.411, 0.975, 10.267], [8.703, 6.065, 12.907], [10.098, 2.611, 11.666], [8.853, 5.424, 10.204], [3.527, 7.821, 11.457], [2.778, 10.134, 8.419], [0.543, 8.729, 11.401], [1.266, 2.675, 8.309], [3.678, 4.028, 8.62], [6.469, 0.862, 6.923], [4.099, 6.322, 11.806], [5.092, 10.37, 12.436], [3.975, 4.752, 14.77], [7.447, 4.266, 8.183], [7.717, 10.283, 6.867], [4.834, 8.659, 7.632], [3.55, 8.438, 5.339], [6.998, 0.286, 9.823], [1.484, 5.181, 7.029], [7.299, 7.582, 7.617], [2.128, 3.158, 11.818], [7.584, 9.358, 9.342], [8.456, 1.228, 12.903], [5.354, 0.035, 5.998], [4.503, 8.848, 12.22], [2.321, 7.546, 5.961], [4.94, 8.078, 20.442], [10.326, 8.013, 20.957], [3.658, 4.407, 24.61], [6.103, 7.901, 24.658], [2.455, 1.023, 20.988], [6.423, 6.149, 22.846], [7.54, 0.901, 23.125], [2.188, 9.816, 19.114], [3.702, 6.146, 22.649], [0.097, 0.709, 17.418], [5.016, 10.155, 18.498], [8.956, 9.649, 22.649], [7.54, 4.4, 23.132], [8.91, 7.901, 24.606], [3.657, 0.902, 24.601], [2.291, 7.898, 23.127], [6.098, 0.897, 24.65], [3.781, 6.348, 20.476], [2.814, 2.344, 18.752], [1.031, 8.077, 17.182], [8.976, 9.541, 20.511], [2.469, 7.908, 20.977], [8.904, 0.903, 24.602], [7.904, 2.462, 18.947], [3.781, 9.742, 20.408], [10.204, 6.149, 24.235], [2.241, 2.613, 15.968], [2.291, 4.4, 23.132], [4.956, 9.647, 24.229], [6.422, 2.651, 22.843], [1.176, 9.65, 22.847], [2.881, 7.636, 16.629], [8.328, 8.075, 16.359], [6.102, 4.396, 24.661], [9.821, 8.924, 18.722], [8.95, 2.654, 22.649], [4.954, 6.148, 24.237], [2.288, 0.901, 23.13], [3.701, 2.657, 22.651], [1.118, 8.037, 19.311], [7.543, 7.899, 23.131], [3.755, 2.57, 20.527], [1.172, 6.148, 22.84], [7.706, 0.848, 20.995], [7.675, 9.888, 18.879], [5.358, 2.854, 19.229], [9.152, 2.458, 20.554], [8.908, 4.407, 24.607], [3.704, 9.647, 22.645], [1.171, 2.65, 22.84], [10.224, 0.655, 20.482], [7.775, 7.812, 20.892], [5.337, 5.563, 19.43], [3.049, 6.96, 18.564], [1.157, 1.225, 19.117], [0.253, 6.135, 19.258], [10.203, 9.648, 24.236], [9.184, 6.325, 20.552], [0.853, 7.897, 24.657], [0.847, 0.901, 24.659], [4.953, 2.65, 24.236], [8.118, 6.003, 18.793], [0.851, 4.397, 24.657], [8.124, 4.382, 20.89], [3.66, 7.9, 24.6], [6.402, 0.955, 19.321], [10.202, 2.65, 24.234], [8.933, 9.914, 17.034], [3.005, 4.455, 20.868], [6.893, 4.317, 19.051], [6.427, 9.648, 22.838], [8.95, 6.151, 22.649], [9.698, 0.034, 14.973], [8.135, 9.06, 13.378], [5.128, 10.153, 15.996], [5.034, 7.94, 16.362], [0.416, 5.075, 11.783], [0.215, 2.978, 19.56], [5.401, 2.624, 15.025], [3.927, 3.832, 17.066], [6.338, 7.797, 18.514], [9.999, 6.16, 16.96], [5.016, 0.851, 20.79], [7.093, 7.227, 14.197], [1.415, 0.615, 15.548], [9.875, 4.243, 15.533], [7.845, 2.842, 15.578], [1.501, 4.169, 14.349], [6.643, 4.236, 17.13], [3.966, 1.053, 12.363], [2.007, 5.967, 15.949], [2.966, 9.608, 15.852]]}, "structure_after_r2SCAN": {"cell_angstrom": [10.5, 10.5, 30.0], "elements": "Si Si O O Si O O Si O Si Si Si O O O O Si Si O O O O Si O O O O O Si O Si O O O O O Si O Si O Si O O O O O O O O O Si O Si Si Si Si O Si O O O O O Si Si O O O O O O Si O O O O O O Hf O O O O O Hf O O Hf O Hf O O Hf O O O Hf Hf O Hf Hf O O Hf O O O O Hf Hf O Hf Hf Hf O O O O Hf O O O O O O O Hf O Hf Hf O O Hf O O O O Hf Hf Hf O Hf O O O O Gd O O O O Ac Ac Ac O Ac Gd O Ac Ac O O O O", "tags": "10011110111001011101001010100101101010011100011111101000111000010011101011221221211222222111112112122221121222212121111222111111212221212121112211111111111111111111", "positions_angstrom": [[5.317, 4.093, 14.03], [10.06, 7.42, 6.437], [2.42, 7.739, 7.576], [3.658, 8.07, 9.884], [9.217, 10.397, 13.361], [0.639, 3.616, 9.475], [6.272, 5.444, 10.409], [6.4, 3.985, 6.984], [6.041, 0.207, 11.061], [2.452, 1.675, 12.082], [8.625, 2.119, 11.391], [7.18, 6.887, 6.131], [9.618, 8.591, 7.489], [1.616, 1.593, 13.431], [2.889, 2.609, 8.5], [0.759, 9.389, 9.926], [0.704, 3.739, 11.061], [7.556, 4.612, 9.827], [6.654, 5.325, 6.041], [10.054, 7.599, 11.179], [2.307, 5.9, 5.78], [6.117, 7.909, 5.4], [4.928, 5.032, 11.225], [0.992, 3.598, 6.974], [4.07, 4.258, 10.126], [8.722, 7.001, 5.572], [7.654, 3.324, 10.863], [6.251, 1.048, 8.548], [8.091, 9.01, 7.854], [5.11, 3.953, 12.404], [3.432, 8.661, 8.426], [2.019, 0.93, 10.712], [7.342, 1.129, 16.584], [0.709, 1.144, 8.421], [6.675, 4.932, 14.231], [4.889, 4.062, 7.553], [9.473, 6.147, 11.539], [2.571, 5.163, 8.254], [4.986, 8.916, 6.026], [2.009, 8.148, 11.949], [1.573, 0.151, 9.372], [10.538, 9.941, 12.446], [0.806, 8.001, 5.533], [0.138, 6.085, 7.198], [6.625, 2.439, 6.403], [5.828, 10.384, 13.776], [8.422, 1.049, 10.206], [8.582, 6.21, 12.83], [10.102, 2.708, 11.605], [8.847, 5.528, 10.144], [3.542, 7.866, 11.466], [2.778, 10.134, 8.419], [0.567, 8.792, 11.422], [1.266, 2.675, 8.309], [3.678, 4.028, 8.62], [6.469, 0.862, 6.923], [4.143, 6.374, 11.791], [5.097, 10.462, 12.364], [4.012, 4.875, 14.563], [7.447, 4.266, 8.183], [7.717, 10.283, 6.867], [4.834, 8.659, 7.632], [3.55, 8.438, 5.339], [7.03, 0.312, 9.803], [1.484, 5.181, 7.029], [7.299, 7.582, 7.617], [2.148, 3.296, 11.708], [7.615, 9.376, 9.342], [8.469, 1.319, 12.817], [5.354, 0.035, 5.998], [4.499, 8.925, 12.22], [2.321, 7.546, 5.961], [5.054, 8.658, 20.202], [10.494, 8.601, 20.684], [3.832, 4.988, 24.326], [6.277, 8.482, 24.374], [2.602, 1.587, 20.739], [6.597, 6.731, 22.562], [7.714, 1.483, 22.842], [2.302, 10.415, 18.841], [3.876, 6.727, 22.365], [0.097, 1.254, 17.283], [5.129, 10.705, 18.258], [9.131, 10.23, 22.365], [7.714, 4.982, 22.848], [9.085, 8.483, 24.322], [3.831, 1.483, 24.317], [2.465, 8.48, 22.843], [6.272, 1.478, 24.366], [3.914, 6.934, 20.222], [2.941, 2.915, 18.571], [1.211, 8.685, 16.878], [9.133, 10.098, 20.256], [2.598, 8.491, 20.706], [9.078, 1.485, 24.318], [8.037, 3.068, 18.646], [3.931, 10.318, 20.11], [10.379, 6.73, 23.951], [2.327, 2.9, 15.881], [2.466, 4.982, 22.848], [5.13, 10.228, 23.945], [6.596, 3.233, 22.559], [1.351, 10.231, 22.564], [3.081, 8.119, 16.374], [8.262, 8.618, 16.283], [6.276, 4.978, 24.377], [9.932, 9.41, 18.468], [9.124, 3.236, 22.365], [5.128, 6.729, 23.953], [2.462, 1.482, 22.846], [3.875, 3.238, 22.367], [1.272, 8.618, 19.03], [7.717, 8.48, 22.847], [3.918, 3.124, 20.288], [1.346, 6.73, 22.556], [7.844, 1.46, 20.721], [7.794, 10.42, 18.708], [5.507, 3.431, 19.013], [9.265, 3.036, 20.271], [9.083, 4.988, 24.323], [3.878, 10.228, 22.361], [1.345, 3.231, 22.556], [10.347, 1.234, 20.222], [7.946, 8.388, 20.662], [5.475, 6.132, 19.252], [3.189, 7.534, 18.334], [1.266, 1.813, 18.887], [0.417, 6.731, 18.989], [10.378, 10.23, 23.952], [9.347, 6.918, 20.274], [1.027, 8.478, 24.373], [1.021, 1.482, 24.375], [5.127, 3.231, 23.952], [8.273, 6.548, 18.566], [1.026, 4.978, 24.373], [8.269, 4.952, 20.645], [3.834, 8.481, 24.316], [6.552, 1.516, 19.03], [10.376, 3.231, 23.95], [8.982, 10.42, 16.881], [3.156, 5.022, 20.632], [7.011, 4.905, 18.83], [6.601, 10.229, 22.554], [9.124, 6.733, 22.365], [9.731, 0.27, 14.888], [8.235, 9.169, 13.286], [5.228, 10.982, 15.745], [5.146, 8.263, 16.086], [0.373, 5.186, 11.724], [0.344, 3.556, 19.323], [5.448, 2.721, 14.947], [3.922, 4.457, 16.965], [6.448, 8.334, 18.224], [10.096, 6.811, 16.69], [5.16, 1.408, 20.505], [6.866, 7.563, 14.121], [1.49, 0.882, 15.486], [10.015, 4.732, 15.453], [8.017, 3.377, 15.572], [1.588, 4.448, 14.234], [6.685, 4.905, 16.929], [3.968, 1.141, 12.325], [2.254, 6.394, 15.801], [3.203, 10.057, 15.608]]}, "run_times": ["melt and quench of 2 cells with the learned potential PET-MAD, 64 runs (164 atoms): 2,941 to 5,178 s each on 4 vCPUs (AMD EPYC, Intel Xeon).", "r²SCAN relaxation in VASP, 128 runs (164 atoms): 1,108 to 4,688 s each on 16 vCPUs (AMD EPYC, Intel Xeon).", "HSE06 single point in VASP, 4 runs (164 atoms): 1,620 to 2,258 s each on 16 vCPUs (AMD EPYC, Intel Xeon)."]}